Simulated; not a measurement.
{"formula": "Y2FeRhGa4", "space_group": "Amm2", "property": "orbital make-up of the electronic states", "method": {"name": "r²SCAN, with Löwdin's projections of the states", "program": "our DFT code", "known_error": "In our tests on 61 crystals, our DFT code and VASP agreed within 0.05 eV on a centre and 1 point on a share nine times in ten, but another choice of orbitals often changes a share by 10 to 60% of itself, and typically moves a centre by 0.1 eV, or by 0.3 for an early metal's d and 0.7 for a metal's p."}, "notes": ["Our DFT code projects the states on free atoms' orbitals, made orthogonal by Löwdin's method, and our own script averages over energy, so counts and shares are approximate.", "A shell's centre is the mean energy of the middle 80% of its filled states, over all its element's atoms, and its marks are the means around their 10% and 90% points. Its count includes its share of the bonds, so a formally empty shell has one too.", "Energies are from the Fermi level, and states are counted down to −12 eV, or −17 for Y 4d, Ga 4s and Ga 4p. A shell may have gaps between its marks, so its centre is a mean and needn't be a level. Weight in a distant band can pull a mark far out, and the centre too.", "Densities of states are of both spins, and are converged to about 5%, except beside narrow peaks and in dips. Those at the Fermi level are averaged over about 0.1 eV, so beside a steep edge they take in its tail.", "The rest of the states lies in shells that aren't named, such as most elements' outer s, or in no orbital, as between the atoms. Most metals' empty p shells aren't projected on, so their neighbours' counts and shares take in part of that weight.", "The d shell of Y is wide enough to take in part of the neighbours' states, so its weight in the filled states and at the Fermi level can be too high.", "The remaining notes are on the crystal's structure and ground state.", "r²SCAN puts the magnetic metals Cr, Fe and Co too low in energy beside many of their compounds, so one that has been made can seem unstable, most of all where that element is among its competing phases.", "r²SCAN can give a metal moments that are too large, or that the real one lacks, and can choose the wrong order."], "caution": "The crystal's structure or ground state is in some doubt; see the notes after the results.", "structure": {"cell": {"a": 6.491, "b": 4.318, "c": 10.246}, "sites": [["Y", "2a", 0, 0, 0], ["Y", "2b", 0.5, 0, 0.1616], ["Fe", "2a", 0, 0, 0.2889], ["Rh", "2b", 0.5, 0, 0.8767], ["Ga", "4c", 0.1926, 0, 0.7124], ["Ga", "4c", 0.3038, 0, 0.4474]], "relaxed_in": "r²SCAN", "starting_structure": "a calculated one from the Open Quantum Materials Database"}, "values": {"filled_shells": {"Y 4d": {"electrons_per_atom": 2.1, "centre_eV": -2.41, "lower_mark_eV": -6.7, "upper_mark_eV": -0.4}, "Fe 3d": {"electrons_per_atom": 6.6, "centre_eV": -2.71, "lower_mark_eV": -4.0, "upper_mark_eV": -0.6}, "Rh 4d": {"electrons_per_atom": 8.4, "centre_eV": -2.46, "lower_mark_eV": -4.1, "upper_mark_eV": -1.0}, "Ga 4s": {"electrons_per_atom": 1.1, "centre_eV": -6.7, "lower_mark_eV": -8.9, "upper_mark_eV": -2.6}, "Ga 4p": {"electrons_per_atom": 2.3, "centre_eV": -2.81, "lower_mark_eV": -6.9, "upper_mark_eV": -0.6}}, "states_at_the_fermi_level_per_eV_per_atom": 0.43, "mean_states_per_eV_per_atom_in_ranges_from_the_fermi_level": {"−1.5 to 0 eV": 0.68, "−0.3 to 0 eV": 0.52, "0 to 0.3 eV": 0.43, "0 to 1.5 eV": 0.47}, "shares_at_the_fermi_level_percent": {"Y 4d": 29, "Ga 4p": 27, "Fe 3d": 24, "Rh 4d": 11, "Ga 4s": 3, "the rest": 6}, "states_at_the_fermi_level_per_eV_per_atom_of_its_element": {"Y 4d": 0.49, "Fe 3d": 0.83, "Rh 4d": 0.39, "Ga 4s": 0.026, "Ga 4p": 0.23}}, "ground_state": {"method": "r²SCAN", "program": "our DFT code", "energy_above_hull_meV_per_atom": 91, "magnetic_order": "antiferromagnetic"}, "notes_on_the_results": {"notes": ["Within 1.5 eV of the Fermi level the density of states, per eV and atom and averaged over about 0.1 eV, is highest (0.84) at −0.75 eV. Within 1.5 eV of the Fermi level it is lowest (0.37) at +0.70 eV.", "The remaining notes are on the crystal's structure and ground state.", "Against the structure on which the magnetic orders were first compared, the lowest one's relaxation strains the crystal by up to 1.8%."]}, "run_times": {"this_property": ["Our DFT code, r²SCAN single point with density of states (16 atoms, 210 k-points, 1,080-point k-mesh for the density of states, spin-polarised): 6.6 min on 16 vCPUs (AMD EPYC)."]}}